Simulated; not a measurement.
{"formula": "CoCrO4H2", "space_group": "P-3m1", "property": "effective masses", "method": {"name": "r²SCAN+U without spin–orbit coupling or phonons, as the bare bands' conductivity masses, averaged over each edge's carriers at 300 K", "program": "The DFT code and BoltzTraP2 26.3.1"}, "notes": ["A carrier's mass is the harmonic mean over directions.", "The distance to the next band is the least at one k-point, among the states within 0.1 eV of the edge.", "The masses are averaged over magnetic domains.", "The moments are held in their order, which a real crystal may have lost at 300 K. Another order, even of nearly the same energy, can halve or double a heavy mass.", "Values are capped at 50 mₑ. A heavier mass is only rough, and the interpolation's noise can make it far too light.", "The magnetic cell is 4 times as large as the crystal's primitive cell. That folds the bands, so the next band can be the same one, brought from another wavevector.", "These masses can depend strongly on the U, and with the same U two codes differed by a quarter in one of our tests. Real carriers in such a crystal may hop as small polarons, which are left out.", "The remaining notes are on the crystal's structure and ground state.", "In our tests on oxides, the gap in r²SCAN with a U missed measured ones by 0.5 eV on average, and was about as often too wide as too narrow.", "r²SCAN+U can choose the wrong magnetic order, or give one to a crystal that really has none."], "caution": "Some of these results are doubtful; see the notes after them.", "structure": {"cell": {"a": 2.911, "c": 8.741}, "sites": [["Co", "1a", 0, 0, 0], ["Cr", "1b", 0, 0, 0.5], ["O", "2d", "1/3", "2/3", 0.1071], ["O", "2d", "1/3", "2/3", 0.3815], ["H", "2d", "1/3", "2/3", 0.2431]], "relaxed_in": "r²SCAN+U (U = 2.3 eV on Co and 1 eV on Cr)", "starting_structure": "a calculated one from the Open Quantum Materials Database"}, "values": {"electron_mass_mₑ": 3.3, "electron_masses_by_direction_mₑ": {"in the ab plane": 2.4, "along c": 16}, "electron_density_of_states_mass_mₑ": 9.6, "effective_density_of_conduction_states_at_300_K_per_cm3": 7.4e+20, "distance_to_the_next_conduction_band_of_its_spin_eV": 0.0, "hole_mass_mₑ": 7.3, "hole_masses_by_direction_mₑ": {"in the ab plane": 5.1, "along c": "over 50"}, "hole_density_of_states_mass_mₑ": 10, "effective_density_of_valence_states_at_300_K_per_cm3": 8.1e+20, "distance_to_the_next_valence_band_of_its_spin_eV": 0.0}, "ground_state": {"method": "r²SCAN+U", "program": "dft", "energy_above_hull_meV_per_atom": 24, "magnetic_order": "antiferromagnetic"}, "notes_on_the_results": {"notes": ["Holes: 5.11 mₑ in the ab plane and 55 along c, with a harmonic mean of 7.33. Their density-of-states mass, with all bands and valleys, is 10.1 mₑ. At the edge's own wavevector, the next band of its spin lies 0.12 eV lower. Among the states within 0.1 eV of the edge, that vertical distance falls to zero.", "The remaining notes are on the crystal's structure and ground state.", "A non-collinear magnetic order, of which none was calculated, is likely to be lower.", "In its magnetic order, a distortion strains the crystal by up to 0.2% and shifts atoms by up to 0.02 Å, which is averaged out in the structure that is given."], "on_the_method": {"known_error": "We have no test on magnets or on bands as narrow as its electrons' and holes', whose masses depend strongly on the functional and the U, and whose real carriers often hop as small polarons."}}, "run_times": {"this_property": ["r²SCAN+U single point with band energies, 7 runs (32 atoms, 240 k-points, spin-polarised): from 32 s (bands at 2 k-points) to 2.9 min (bands at 320 k-points) on 16 vCPUs, summing to 13 min.", "BoltzTraP2, band interpolation and Boltzmann transport (32 atoms, 24 bands, 685 irreducible k-points): 41 s on 4 vCPUs (AMD EPYC).", "Together these used 3.4 vCPU-hours."]}}